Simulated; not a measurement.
{"formula": "MgGe2O5", "space_group": "P-1", "property": "thermal expansion", "method": {"name": "the quasi-harmonic approximation to first order (Grüneisen's relation), by finite displacements in r²SCAN", "program": "The DFT code for the forces and stresses, with our own scripts for the phonons and their sums", "known_error": "In our test of r²SCAN on 31 insulators without moments, mostly simple and all bonded in three dimensions, the mean coefficient near 300 K was typically 9% from the measured one, and nine in ten were within 20%, while the seven whose axes were compared, all uniaxial, were typically 1 × 10⁻⁶/K off along an axis and 4 at worst, which a crystal that expands more may exceed."}, "notes": ["The phonons are frozen waves at 4 special wavevectors, in supercells of up to 32 atoms, with the crystal pulled and pushed by up to 0.8%.", "The modes and the stiffness are kept as at 0 K, so above 300 K a real crystal's coefficient usually rises further than these do.", "The full quasi-harmonic approximation, which lets the crystal soften as it swells, tends to overshoot in insulators. Here the full approximation takes each frequency as a straight line in the strain. In our test on seven cubic crystals, a fifth to a third of its rise over the first-order value came from that simplification.", "The listed modes are at the volume of 0 K, and their Grüneisen parameters are for pressure from all sides. A single mode's is less sure than a group's, above all at a low frequency.", "Left out are defects, melting and other changes of phase, and any anharmonicity beyond the modes' shift with strain.", "A mean coefficient is over the directions, and at one temperature unless a range is named. The bulk moduli are Reuss's bound. Those at 0 and 300 K are the static lattice's at those temperatures' volumes, so they have only the softening that comes from swelling. The modes are grouped by frequency, and their Grüneisen parameters are weighted by heat capacity. Those, the thermal pressures and any compliances are at the volume of 0 K with zero-point motion, and the mean coefficient is the thermal pressure over three times the modulus there.", "Wavevectors q are in the reciprocal axes of the conventional cell.", "The remaining notes are on the crystal's structure and ground state.", "The gap in r²SCAN is typically 20 to 30% too narrow, by our tests."], "caution": "Some of these results are doubtful; see the notes after them.", "values": {"mean_linear_expansion_at_300_K_1e-6_per_K": 7.9, "expansion_by_axis_at_300_K_1e-6_per_K": {"a": 8.9, "b": 3.4, "c": 9.4}, "principal_expansions_at_300_K_1e-6_per_K": [-0.8, 5.8, 18.8], "mean_linear_expansion_by_temperature_1e-6_per_K": {"100 K": 2.8, "200 K": 6.1, "300 K": 7.9, "400 K": 8.9, "500 K": 9.5, "700 K": 10.0, "1000 K": 10.4, "1300 K": null}, "mean_linear_expansion_from_300_to_1000_K_1e-6_per_K": 9.7, "fully_quasi_harmonic_expansion_at_300_K_1e-6_per_K": 8.4, "mean_gruneisen_parameter_at_300_K": 1.14, "mean_frequency_by_third_of_the_modes_cm-1": {"lowest": 198, "middle": 389, "highest": 681}, "gruneisen_parameter_by_third_of_the_modes": {"lowest": 1.2, "middle": 1.1, "highest": 0.9}, "part_of_mean_expansion_by_third_of_the_modes_1e-6_per_K": {"lowest": 3.8, "middle": 2.8, "highest": 1.4}, "thermal_pressure_at_300_K_MPa_per_K": 3.3, "zero_point_swelling_percent_of_volume": 0.88, "volume_at_300_K_Å3_per_atom": 10.26, "density_at_300_K_g_per_cm3": 5.05, "static_bulk_modulus_GPa": 144, "bulk_modulus_at_0_K_GPa": 137, "bulk_modulus_at_300_K_GPa": 132, "heat_capacity_at_constant_pressure_at_300_K_J_per_K_mol_atoms": 17.8, "specific_heat_at_300_K_J_per_g_K": 0.57, "calculated_wavevectors": [{"at": "q = (0, 0, 1/2)", "percent_of_zone": 25.0, "modes_as_cm-1_and_gruneisen_parameter": [[91, 1.2], [100, 1.0], [104, 5.0], [124, 0.7], [165, 1.3], [174, 0.99], [187, 2.95], [191, 0.2], [193, -0.56], [212, 2.33], [225, 1.8], [241, 0.71], [250, 0.69], [272, 1.25], [277, 0.95], [285, 0.65], [304, 1.13], [308, 1.55], [327, 0.65], [344, 1.3], [350, 2.09], [355, 0.65], [366, 1.43], [367, 0.92], [393, 0.61], [410, 1.19], [418, 0.84], [431, 0.99], [442, 1.22], [455, 1.04], [490, 1.36], [493, 1.02], [495, 0.97], [516, 1.23], [541, 1.29], [560, 1.2], [573, 0.9], [608, 1.28], [678, 1.02], [684, 0.59], [711, 0.65], [725, 0.89], [738, 0.65], [740, 0.91], [794, 0.33], [806, 0.72], [835, 0.82], [863, 0.89]]}, {"at": "q = (0, 1/2, 1/2)", "percent_of_zone": 25.0, "modes_as_cm-1_and_gruneisen_parameter": [[106, -2.2], [108, 2.2], [124, 0.5], [132, 4.4], [169, 2.2], [192, 1.13], [197, 1.25], [199, 3.04], [217, 0.93], [218, 0.4], [232, 0.67], [234, 0.54], [246, 1.38], [261, 0.9], [263, 0.86], [282, 0.85], [292, 1.78], [301, 1.46], [331, 1.53], [346, 0.58], [350, 1.69], [355, 1.01], [359, 0.71], [395, 1.38], [400, 1.02], [402, 0.99], [410, 1.15], [428, 0.82], [433, 1.12], [443, 0.88], [469, 1.17], [500, 1.17], [520, 1.24], [539, 0.97], [548, 1.28], [565, 1.38], [583, 1.12], [588, 0.81], [674, 1.18], [703, 0.65], [710, 0.34], [722, 0.89], [750, 0.76], [752, 0.73], [784, 0.55], [791, 0.51], [823, 0.98], [874, 0.86]]}, {"at": "q = (1/2, 0, 1/2)", "percent_of_zone": 25.0, "modes_as_cm-1_and_gruneisen_parameter": [[118, 1.1], [134, 0.3], [142, 1.0], [158, 1.8], [159, 1.5], [179, 2.16], [185, 1.28], [187, 3.03], [192, 1.04], [199, 1.27], [225, 1.32], [231, -0.11], [242, 1.25], [260, 1.02], [268, 0.82], [269, 0.91], [291, 0.75], [299, 1.46], [318, 1.09], [328, 1.26], [357, 0.93], [359, 0.95], [367, 1.74], [375, 1.26], [393, 0.8], [394, 0.71], [411, 1.23], [418, 1.37], [447, 1.55], [460, 0.79], [496, 1.36], [497, 1.09], [502, 1.26], [540, 1.34], [561, 0.97], [580, 0.96], [583, 1.05], [596, 1.1], [673, 0.85], [678, 1.14], [693, 0.57], [718, 0.83], [757, 0.57], [767, 0.54], [783, 0.68], [805, 0.63], [821, 0.63], [844, 0.94]]}, {"at": "q = (1/2, 1/2, 1/2)", "percent_of_zone": 25.0, "modes_as_cm-1_and_gruneisen_parameter": [[139, 1.7], [139, 0.7], [151, -0.1], [159, 1.9], [171, 0.01], [172, 1.54], [180, 2.2], [193, 1.98], [206, 0.99], [214, 1.81], [217, 0.49], [233, 0.59], [255, 0.91], [256, 1.26], [269, 0.7], [273, 2.01], [300, 0.74], [323, 0.83], [336, 0.95], [346, 1.25], [349, 1.45], [354, 1.49], [355, 1.18], [379, 1.31], [382, 0.94], [387, 1.15], [413, 1.02], [422, 1.18], [456, 1.31], [460, 1.08], [486, 1.13], [502, 0.81], [526, 1.58], [528, 1.31], [551, 0.87], [554, 1.01], [586, 0.99], [588, 1.13], [668, 1.17], [682, 1.12], [725, 0.81], [729, 0.49], [744, 0.38], [751, 0.34], [785, 0.74], [804, 0.78], [832, 0.68], [851, 0.93]]}]}, "structure": {"cell": {"a": 5.081, "b": 5.491, "c": 6.727, "alpha": 105.87, "beta": 97.64, "gamma": 111.55}, "sites": [["Mg", "2i", 0.3628, 0.7321, 0.2604], ["Ge", "1a", 0, 0, 0], ["Ge", "1b", 0, 0, 0.5], ["Ge", "2i", 0.3083, 0.678, 0.7593], ["O", "2i", 0.0087, 0.356, 0.1507], ["O", "2i", 0.1215, 0.9542, 0.2504], ["O", "2i", 0.2847, 0.8559, 0.5776], ["O", "2i", 0.3122, 0.359, 0.6218], ["O", "2i", 0.408, 0.1965, 0.0045]], "relaxed_in": "r²SCAN", "starting_structure": "a guess, made by putting other elements into another crystal's structure, and relaxing or resizing it with learned potentials"}, "ground_state": {"method": "r²SCAN", "program": "dft", "energy_above_hull_meV_per_atom": 33, "magnetic_order": "none"}, "notes_on_the_results": {"notes": ["As a check, a set that samples the zone more coarsely (one special wavevector, in a supercell of 32 atoms) gives a mean coefficient of 7.9 × 10⁻⁶/K and a mean Grüneisen parameter of 1.13, both at 300 K. In one direction the two sets' coefficients differ by up to 0.9 × 10⁻⁶/K. Both sets were chosen by the learned potentials PET-OMAD and PET-OMat, which give 8.0 and 8.7 × 10⁻⁶/K for the mean coefficient at 300 K, on structures that the potentials relaxed and DFT didn't.", "By 1300 K its length in one direction has changed by over 1.7%, beyond which this first-order theory isn't trusted. At face value, and if the crystal stays solid, its mean coefficient is 10.5 × 10⁻⁶/K at 1300 K, which isn't counted as a result.", "In the coarser set of wavevectors, the Grüneisen parameters of the groups of modes differ by up to 0.02, and their mean frequencies by up to 1%.", "Modes with a negative Grüneisen parameter cancel 2% of what the rest adds to the mean coefficient. In the coarser set that share is 0%.", "In so low a symmetry the expansion's principal directions needn't be the cell's axes. That of the lowest coefficient lies at 45° to a, 42° to b and 58° to c, and that of the highest at 46° to a, 72° to b and 50° to c. At the rate that holds at 300 K, α changes by −0.01°, β changes by +0.92° and γ changes by −0.79° for each 1000 K.", "In DFT the crystal has no imaginary mode at the wavevectors that were calculated for these numbers, near the volume that zero-point motion gives it. It is stable throughout the zone in the learned potentials PET-OMAD and PET-OMat, on structures that the potentials relaxed and DFT didn't.", "A separate calculation of its harmonic spectrum, by frozen waves, found no imaginary mode at its own wavevectors.", "The remaining notes are on the crystal's structure and ground state.", "Learned potentials relaxed some other structures of this formula and put them higher, and DFT didn't calculate them, so one may still be lower."]}, "run_times": {"this_property": ["The learned potential PET-OMAD, relaxation, and quasi-harmonic phonons in supercells (16-atom unit cell): 2.1 min on 16 vCPUs (Intel Xeon).", "The learned potential PET-MAD, relaxation, and quasi-harmonic phonons in supercells (16-atom unit cell): 2.5 min on 16 vCPUs (Intel Xeon).", "The learned potential PET-OMat, relaxation, and quasi-harmonic phonons in supercells (16-atom unit cell): 3.5 min on 16 vCPUs (AMD EPYC).", "r²SCAN single point, 1576 runs: from 4 s (16 atoms, 144 k-points) to 67 s (32 atoms, 60 k-points) on 16 vCPUs, summing to 9.5 h.", "Together these used 154 vCPU-hours."]}}